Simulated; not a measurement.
{"formula": "CeGaSbO6", "space_group": "P-31c", "property": "band gap", "method": {"name": "HSE06, without phonons or spin–orbit coupling, but for the values that name the coupling", "program": "dft", "known_error": "In our three tests on gaps that end in an empty f level, HSE06 without spin–orbit coupling lay 0 to 1.1 eV above the measured optical gap."}, "notes": ["HSE06's band edges were sought on its k-mesh, at points where the ground state's bands lie at or near their edges, and where its own levels pointed to a narrower gap. So a place that symmetry doesn't fix is usually taken from those bands, and is only rough.", "The change that spin–orbit coupling makes to the gap is from HSE06 made self-consistent with it.", "Coordinates of k are in the reciprocal axes of the conventional cell."], "structure": {"cell": {"a": 5.147, "c": 9.815}, "sites": [["Ce", "2b", 0, 0, 0], ["Ga", "2c", "1/3", "2/3", 0.25], ["Sb", "2d", "2/3", "1/3", 0.25], ["O", "12i", 0.0001, 0.3573, 0.6388]], "relaxed_in": "r²SCAN", "starting_structure": "a calculated one from the Alexandria database"}, "values": {"band_gap_eV": 3.38, "gap_type": "indirect", "valence_top_at": "near k = (0.25, 0, 0)", "conduction_bottom_at": "Γ", "least_direct_gap_eV": 3.44, "least_direct_gap_at": "near k = (0.25, 0, 0)", "band_gap_with_spin_orbit_eV": 3.3, "gap_type_with_spin_orbit": "indirect, but nearly direct", "least_direct_gap_with_spin_orbit_eV": 3.32}, "ground_state": {"method": "r²SCAN", "program": "dft", "energy_above_hull_meV_per_atom": 46, "band_gap_eV": 1.86, "band_gap_with_spin_orbit_eV": 1.77, "magnetic_order": "none"}, "run_times": {"this_property": ["HSE06 single point with band energies (18 atoms, 48 k-points, bands at 4 k-points): 2.2 min on 16 vCPUs (Intel Xeon).", "HSE06 single point (18 atoms, 32 k-points): 30 s on 16 vCPUs (Intel Xeon).", "HSE06+SOC single point (18 atoms, 32 k-points): 2.2 min on 16 vCPUs (AMD EPYC).", "Together these used 78 vCPU-minutes."]}}